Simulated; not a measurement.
{"formula": "Rh2Ge", "space_group": "Pnma", "property": "electric field gradients and quadrupole couplings", "method": {"name": "r²SCAN", "program": "dft", "known_error": "In our tests on 74 crystals, 83 quadrupole couplings of various elements lay typically 10% from the measured ones, and within 25% four times in five, though small ones can be far off."}, "notes": ["The gradients are for atoms at rest. Vzz is the tensor's principal value of largest size. A coupling is the size of eQVzz/h, for the isotope's tabulated quadrupole moment Q (Stone, IAEA, INDC(NDS)-0833, 2021). A site's number counts its element's sites in the structure's order."], "caution": "Some of these results are doubtful; see the notes after them.", "structure": {"cell": {"a": 5.496, "b": 4.009, "c": 7.574}, "sites": [["Rh", "4c", 0.0301, 0.25, 0.2034], ["Rh", "4c", 0.1617, 0.25, 0.5695], ["Ge", "4c", 0.2151, 0.25, 0.8951]], "relaxed_in": "r²SCAN", "starting_structure": "a measured one from the Crystallography Open Database"}, "values": {"sites": {"Rh1": {"Vzz_1e21_V_per_m2": -1.7, "asymmetry": 0.33}, "Rh2": {"Vzz_1e21_V_per_m2": -1.57, "asymmetry": 0.36}, "Ge": {"Vzz_1e21_V_per_m2": 5.87, "asymmetry": 0.27, "Vzz_axis": "at 33° to its shortest bond (to Rh)", "isotope": "73Ge", "quadrupole_coupling_size_MHz": 27.8, "highest_NQR_line_MHz": 4.61}}}, "ground_state": {"method": "r²SCAN", "program": "dft", "energy_above_hull_meV_per_atom": 0, "magnetic_order": "none"}, "notes_on_the_results": {"notes": ["By Löwdin's projections, Ge's p orbital along the axis of Vzz holds 0.87 electrons, and the two across it 0.95 each on average. These counts move charge from anions to cations, so they compare only between sites with like neighbours, and to about 0.03 electron. In our tests an imbalance of under 0.2 electron followed the gradient poorly.", "At Rh1 and Rh2, a coarser mesh of k-points may change the gradient by up to a quarter, or by 0.04 × 10²¹ V/m² where it is small."]}, "run_times": {"this_property": ["r²SCAN single point with electric field gradients (12 atoms, 1,056 k-points): 12 s on 16 vCPUs (AMD EPYC).", "r²SCAN single point with electric field gradients (12 atoms, 540 k-points): 30 s on 4 vCPUs (AMD EPYC).", "r²SCAN single point (12 atoms, 540 k-points): 46 s on 4 vCPUs (AMD EPYC).", "Together these used 8.3 vCPU-minutes."]}}